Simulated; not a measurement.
{"formula": "Ti2RhAl", "space_group": "F-43m", "property": "optical response and colour of a metal", "method": {"name": "r²SCAN", "program": "dft", "known_error": "In our tests on 21 metals, its reflectance near 633 nm missed the measured one by 4 percentage points in the median, but by 19 to 28 in copper, TiN and AuAl₂, and in an earlier test by 38 in VN."}, "notes": ["The spectrum is that of independent particles, without local fields or spin–orbit coupling. The free electrons' damping isn't calculated, but taken as 0.1 eV. The transitions between bands are smeared by 0.1 eV, and their lifetimes, which would smooth peaks and dips, are left out.", "A reflectance is a flat surface's at normal incidence, and the colour is that of its mirror reflection in daylight. They and ε are means over polarisations. The film is free-standing and has that mean ε, and the sunlight is AM1.5G. The sphere is far smaller than the wavelength, and a value for a range is a mean over photon energy.", "These are the figures of the magnetic order that is given, and can change much with that order. The plasma energy and colour can be far off if the moments are false.", "The lowest plasmon is taken as the first energy at which ε₁ rises through zero with an ε₂ under 2, or under 5 if that zero is sharp. The strongest peak of energy loss can lie far higher. Over 8 eV ε₁ often grazes zero, so the plasmon can be many eV wide, and another zero could have counted. Its energy hasn't been tested against measurement.", "The remaining notes are on the crystal's structure and ground state.", "r²SCAN can give a metal moments that are too large, or that the real one lacks, and can choose the wrong order."], "values": {"unscreened_plasma_energy_of_free_electrons_eV": 2.72, "lowest_plasmon_eV": 16.35, "interband_onset_eV": null, "reflectance_percent": {"450 nm": 52, "550 nm": 60, "633 nm": 60, "650 nm": 59}, "permittivity_at_633_nm": {"ε1": 16, "ε2": 40}, "interband_ε2": {"0.5 eV": 27, "0.75 eV": 2.6, "1 eV": 4.7, "1.25 eV": 17, "1.5 eV": 27, "2 eV": 42, "3 eV": 18, "5 eV": 8.5}, "colour_CIELAB": {"L*": 82, "a*": -1, "b*": 8, "C*": 8}, "sunlight_absorbed_by_an_opaque_piece_percent": 46, "daylight_through_a_10_nm_film_percent": 14, "absorption_of_a_small_sphere_in_water_um2_per_um3": {"400 to 700 nm": 11, "700 to 1350 nm": 1.9}, "mean_interband_ε2_from_800_to_2500_nm": 13}, "structure": {"cell": {"a": 6.237}, "sites": [["Ti", "4a", 0, 0, 0], ["Ti", "4c", 0.25, 0.25, 0.25], ["Rh", "4b", 0.5, 0.5, 0.5], ["Al", "4d", 0.75, 0.75, 0.75]], "relaxed_in": "r²SCAN", "starting_structure": "a calculated one from the Open Quantum Materials Database"}, "ground_state": {"method": "r²SCAN", "program": "dft", "energy_above_hull_meV_per_atom": 72, "magnetic_order": "ferromagnetic"}, "notes_on_the_results": {"notes": ["The mean ε₁ first rises through zero at 0.71 eV, but with an ε₂ of 6.0 that is too damped to count as a plasmon. The lowest zero that is sharp, or has little loss, is the plasmon at 16.35 eV.", "Up to 8 eV, the mean ε₂ of the transitions between bands has a local peak of 42 at 2.0 eV. It is already over 1 at 0.3 eV, the lowest energy that is looked at, so no onset is given. A clear window, in which it stays under 1 just above the plasmon, is looked for only where the plasmon lies under 5 eV.", "Between 0.5 and 5 eV, a small sphere of it in water absorbs with its most prominent peak at 0.69 eV, where its cross-section for each volume is 10 μm² per μm³ and ε is −2.2 + 7.1i. By 5 eV that cross-section has risen further, to 63. The sphere's plasmon needs ε₁ near −3.5 and a small ε₂."]}, "run_times": {"this_property": ["r²SCAN single point with independent-particle optics (4 atoms, 3,456 k-points, 59 bands, k·p interpolation between the k-points, spin-polarised): 94 s on 4 vCPUs (Intel Xeon)."]}}